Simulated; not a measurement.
{"material": "amorphous Si₅₆Mg₄₄ oxynitride with 48% N", "nominal_atomic_percent": {"Mg": 19.49, "N": 26.74, "O": 28.97, "Si": 24.8}, "how_its_cells_were_made": "The learned potential PET-MAD-S 1.6 cooled 6 melts of about 98 atoms (starting temperature 3700 to 4000 K) at 82 to 88 K/ps, with its pressure corrected to DFT's, to 45% of their starting temperature, and then to 300 K in a few ps. VASP, in r²SCAN+rVV10 without spin, then relaxed each glass's atoms and volume at 0 K. Springs kept the hot anions from pairing. So fast a quench leaves more disorder than a real glass has, and the composition may really crystallise or unmix.", "cell": "Number 6 of 6. One cell's values scatter about the glass's.", "atoms_in_the_cell": {"Mg": 19, "N": 26, "O": 30, "Si": 25}, "structure": {"method": "A learned potential's quench, last relaxed in r²SCAN+rVV10 by our DFT code.", "cubic_cell_side_angstrom": 10.491, "positions_angstrom": {"Mg": [[0.96, 4.14, 0.05], [4.02, 5.79, 2.88], [1.81, 7.64, 4.07], [0.29, 1.57, 2.0], [4.22, 8.44, 10.11], [0.29, 8.77, 5.92], [8.95, 8.99, 8.16], [9.51, 3.15, 7.4], [3.02, 2.43, 2.0], [7.76, 1.31, 9.53], [5.06, 0.54, 7.82], [8.4, 5.86, 2.13], [7.48, 0.27, 5.99], [8.71, 3.28, 4.19], [7.87, 5.6, 6.94], [5.52, 0.61, 1.15], [5.62, 3.62, 2.82], [1.72, 5.48, 5.77], [8.66, 9.65, 1.33]], "N": [[6.7, 6.96, 6.17], [2.06, 0.6, 2.49], [5.3, 4.25, 7.16], [2.86, 8.37, 8.65], [10.36, 5.19, 9.1], [4.06, 4.2, 1.67], [5.46, 5.29, 4.3], [5.73, 4.63, 9.84], [3.07, 1.62, 4.99], [2.18, 5.67, 3.79], [5.65, 6.9, 1.23], [3.18, 4.03, 9.23], [3.26, 1.5, 7.85], [3.14, 9.41, 4.09], [0.7, 0.03, 4.93], [5.97, 7.56, 9.05], [4.51, 8.45, 6.48], [6.81, 9.52, 7.57], [5.49, 8.02, 3.79], [4.17, 9.23, 1.48], [1.39, 2.1, 10.04], [7.96, 4.15, 8.4], [10.01, 5.64, 6.3], [5.52, 0.13, 5.19], [8.99, 1.88, 2.76], [9.92, 4.97, 3.55]], "O": [[0.76, 8.05, 10.35], [5.4, 10.17, 9.73], [10.33, 7.62, 4.47], [9.16, 3.64, 0.44], [6.75, 9.51, 1.79], [5.58, 2.77, 4.84], [0.83, 5.9, 1.4], [0.69, 10.16, 8.79], [9.48, 1.62, 8.73], [7.98, 6.56, 4.0], [1.63, 8.33, 2.21], [6.31, 2.05, 8.38], [3.26, 6.06, 7.3], [4.79, 1.61, 2.82], [7.54, 4.18, 5.62], [7.93, 5.92, 0.07], [9.44, 7.79, 1.71], [8.92, 1.88, 5.78], [0.78, 2.04, 6.64], [7.43, 4.04, 2.35], [10.04, 0.4, 0.55], [1.98, 7.69, 6.01], [0.31, 7.89, 7.86], [1.26, 3.48, 2.09], [4.11, 2.15, 0.01], [8.6, 7.03, 8.14], [8.05, 9.64, 9.85], [7.07, 1.9, 0.73], [2.61, 3.81, 6.58], [9.38, 10.08, 6.6]], "Si": [[8.18, 2.75, 1.62], [6.28, 6.25, 10.3], [9.56, 6.21, 4.65], [5.93, 4.22, 5.52], [2.14, 0.38, 4.21], [10.05, 6.36, 7.9], [6.39, 6.72, 4.55], [1.0, 4.94, 2.85], [2.88, 2.26, 9.32], [2.46, 2.14, 6.52], [4.35, 3.92, 0.09], [6.03, 8.0, 7.22], [0.18, 0.99, 9.67], [8.82, 4.75, 9.73], [5.6, 8.39, 2.07], [1.28, 8.66, 8.98], [2.81, 9.55, 2.35], [4.75, 1.44, 4.45], [4.69, 9.14, 4.88], [6.34, 3.68, 8.46], [3.15, 7.71, 7.13], [0.47, 7.51, 1.33], [3.68, 4.54, 7.66], [6.61, 9.21, 9.24], [10.21, 0.89, 5.94]]}}, "density": {"method": "The volume that VASP's r²SCAN+rVV10 gave after the learned potential's quench.", "known_error": "It was 4% from the measured density (root mean square) in 45 oxide glasses and dense films.", "g_per_cm3": 2.89}, "thermal_conductivity": {"method": "Calculated by the harmonic theory of Allen and Feldman, in r²SCAN+rVV10 without spin, by our plane-wave PAW DFT code. That relaxed the cell's atoms again at its volume, to 0.003 eV/Å, and found its force constants by perturbation theory, at 500 eV and Γ. They were interpolated to 4×4×4 wavevectors, with the long-ranged forces of the Born charges. A mode's diffusivity sums its couplings to the others by the heat flux, and we gave that sum's delta function a Gaussian's standard deviation of 1.5 meV, which is four spacings of the lower half of the modes. The modes have Bose–Einstein statistics, and the structure is frozen at every temperature. Anharmonicity, the long free paths of sound waves, any electrons' heat and a film's interfaces are left out.", "known_error": "It usually reads low, and it failed its check on films. For about 55 bulk oxide glasses at room temperature, it gave a median 0.8 of the measured value, and 0.65 to 1.1 for eight in ten. About a quarter of those were measured as diffusivities, which we multiplied by our own heat capacities. For 19 oxide and nitride films the median was 0.8 too, but that range was 0.5 to 1.6, and it predicted the changes between one laboratory's films no better than assuming none. In–Zn and In–Ga–Zn oxides read 0.45 to 0.75, and no oxide of Hf or Zr could be checked. Other temperatures are nearly unchecked, and the cold values can be much lower still, as Si₃N₄'s was at 100 K.", "at_300_k_w_per_m_k": 1.21, "along_x_y_and_z_at_300_k_w_per_m_k": [1.17, 1.18, 1.26], "by_temperature_w_per_m_k": {"100 K": 0.52, "150 K": 0.788, "200 K": 0.977, "250 K": 1.11, "300 K": 1.21, "400 K": 1.33, "500 K": 1.4, "600 K": 1.45}}, "dielectric_response": {"method": "Perturbation theory in r²SCAN+rVV10 by our DFT code, on a shifted 2×2×2 mesh, with the ions' part from the harmonic modes at Γ. One soft mode can dominate that part in a cell.", "known_error": "These weren't themselves checked against measurements. In 356 oxide cells both constants were a median 2% above those of a method in VASP, whose static constant erred by about 25% against measured oxides. That one was 1.6 to 1.8 times too high for five of nine films with much La or Zr, and only 0.4 to 0.6 of the four highest measured constants, those of Nb₂O₅, SrTa₂O₆, LaLuO₃ and a bismuth borate.", "electronic_dielectric_constant": 3.24, "static_dielectric_constant": 9.88, "mean_born_charges_e": {"Mg": 2.06, "N": -2.23, "O": -1.93, "Si": 3.06}}, "run_times": ["r²SCAN+rVV10 relaxation, perturbation theory with a field and Allen–Feldman sums in our DFT code (100 atoms): 375 s on 16 vCPUs (AMD EPYC)."]}